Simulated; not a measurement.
{"title": "On β-ZrF₄(-111), one Zr atom takes 1 CH₃ in exchange for the surface's halide", "sort": "ligand exchange", "process": "A model of a step in thermal atomic layer etching. Materials and reagents are varied systematically, so this pair needn't be a known or workable etch.", "surface": "β-ZrF₄(-111). The reacting atom is one of the top Zr atoms, chosen for its low coordination. It starts with 6 F as neighbours, of which 1 F is terminal.", "notation": "Each energy is that of its equation's right side less the left, so it's negative where energy is released. What isn't in square brackets is a gas.", "series": [{"series": "On fluorides and fluorinated surfaces, a metal atom takes 1 CH₃ in exchange for the surface's halide", "what_changes": "the surface", "here": "β-ZrF₄(-111)"}, {"series": "On surfaces of ZrF₄, a metal atom takes 1 CH₃ in exchange for the surface's halide", "what_changes": "the face or the site", "here": "β-ZrF₄(-111)"}, {"series": "On β-ZrF₄(-111), one Zr atom takes 1 of an anionic ligand in exchange for the surface's halide", "what_changes": "the ligand", "here": "CH₃"}, {"series": "On β-ZrF₄(-111), one Zr atom takes one CH₃ after another", "what_changes": "their number", "here": 1}], "method": {"slab": "The slab was cut from the crystal, at r²SCAN+rVV10's lattice, as a stoichiometric and nonpolar one whose ending the learned potential PET-MAD chose. Both its sides were relaxed in r²SCAN+rVV10 before its lowest atoms were held. For this record DFT relaxed all but the 40 held atoms of the slab's 135 (Zr₂₇F₁₀₈), in a periodic cell of 12.59 by 15.35 Å at 112° (1.80 nm²) that is 30 Å high.", "dft": "Plane-wave PAW DFT in our DFT code, with a cutoff of 570 eV (around which the plane waves fade out), the Γ point alone, Gaussian smearing of 0.02 eV and a dipole correction. Each gas is one molecule in a box, at the same cutoff. Structures were converged on r²SCAN+rVV10's own forces, to 0.03 eV/Å unless a doubt says otherwise, by our optimiser, in which a learned potential only chooses the next point. Each energy is then a single point with a search for lower electronic states, magnetic ones included. The values in HSE06-D3(BJ), rev-vdW-DF2, RPBE and ωB97M-V are such single points on r²SCAN+rVV10's structures, and not those methods' own minima or saddles. RPBE has no dispersion term, so can put a state that dispersion binds, as it does a large adsorbed molecule, far too high.", "search": "Each changed surface was searched with the potential PET-MAD-S 1.6, learned from r²SCAN without spin, with D3(BJ) added, in 144 to 480 relaxations from random starts, short hot dynamics, ligands placed anew and hops of anions. Only forms in which every ligand is whole and bonded to the reacting atom, and no other metal atom has moved by over 1.6 Å, were counted. Those counts include a deeper search, from new starts and with more moves of anions, for the surface without its Zr atom and 4 F. The vacancy was also searched without the limit on moves, which gained 0.1 eV at most. Molecules' shapes and spins were searched with the learned potential OrbMol-v2. DFT relaxed the lowest one or few of each, and its own lowest is given. A lower form may exist.", "crystal": "The bulk crystal is ZrF₄ in the space group C2/c, relaxed in r²SCAN+rVV10, with a 3×3×4 mesh of k-points."}, "known_errors": ["This sort missed our check against the temperatures at which chlorosilanes and TiCl₄ begin to etch fluoride powders, which tests only an order. Over 17 cases, the energy of an atom's whole removal from one flat face in r²SCAN+rVV10 put 28 of 38 like pairs (74%) in the measured order, where the mark was 75% and chance gives 50%. Those cases rest on seven slabs, and no other ligand or sort of surface was tested.", "A search with twice the effort and another seed led DFT to a form of one of the changed surfaces over 0.1 eV lower in 11 of 46 repeated cases (by up to 1.33 eV). Those repeats were made without any deeper search. On halides, slabs with 1.5 to 2.1 times the atoms changed 12 cases' energies by 0.076 eV on average (2.1% of their mean size), and by at most 0.22. VASP, on the same structures and where it found the same total moments, changed 26 cases' energies by 0.035 eV on average (1.3% of their mean size), and by at most 0.18. A finer k-mesh changed 24 cases' energies by 0.007 eV on average (0.2% of their mean size), and by at most 0.08.", "With two or more ligands on the atom, one search alone can miss a far lower form. ", "Molecules and crystals passed our check of the changes between like cases, against measured or tabulated enthalpies, which include the vibrations that these energies lack. r²SCAN+rVV10's mean errors, with their shares of the enthalpies' mean size, were 0.17 eV (5%) for 19 sublimations of halides, 0.10 eV (9%) for 13 gaseous dimers and adducts, 0.31 eV (33%) for 9 gas reactions that each exchange two to four F for Cl (half of it from InF₃ alone) and 0.33 eV (35%) for 4 reactions that form gaseous acetylacetonates. In the first two groups its values mostly lie above the enthalpies. On r²SCAN+rVV10's structures the four shares were 4, 8, 50 and 52% in HSE06-D3(BJ); 11, 10, 39 and 46% in rev-vdW-DF2; 43, 42, 41 and 53% in RPBE; 4, 5, 35 and 24% in ωB97M-V.", "Energies are electronic ones, extrapolated to no smearing, with no zero-point, thermal or entropy terms and no spin–orbit coupling. They hold for this slab and coverage, and the slab's size wasn't varied for this case.", "These are differences between minima. No barrier was calculated, nor any decomposition of the ligands, and each gas is the one written molecule, though some would condense or form larger ones."], "values": [{"quantity": "energy to take up the last ligand from its acid", "definition": "[the starting surface] + CH₄ → [the surface with 1 CH₃ on its Zr atom and 1 F fewer] + HF", "eV": {"r²SCAN+rVV10": 2.5, "HSE06-D3(BJ)": 2.38, "rev-vdW-DF2": 2.47, "RPBE": 2.54, "ωB97M-V": 2.45}, "agreement": "The 4 methods with dispersion agree on the sign, and span 0.12 eV, or 5% of r²SCAN+rVV10's value. RPBE, without dispersion, has the same sign as r²SCAN+rVV10."}, {"quantity": "energy for the atom to leave with its ligands", "definition": "[the surface with 1 CH₃ on its Zr atom and 1 F fewer] → [the surface without its Zr atom and 4 F] + ZrF₃(CH₃)", "eV": {"r²SCAN+rVV10": 2.63, "HSE06-D3(BJ)": 2.3, "rev-vdW-DF2": 1.89, "RPBE": 0.31, "ωB97M-V": 2.63}, "agreement": "The 4 methods with dispersion agree on the sign, and span 0.74 eV, or 28% of r²SCAN+rVV10's value. RPBE, without dispersion, has the same sign as r²SCAN+rVV10."}, {"quantity": "energy for the atom to leave as its plain halide", "definition": "[the starting surface] → [the surface without its Zr atom and 4 F] + ZrF₄", "eV": {"r²SCAN+rVV10": 2.75, "HSE06-D3(BJ)": 2.41, "rev-vdW-DF2": 2.02, "RPBE": 0.52, "ωB97M-V": 2.74}, "agreement": "The 4 methods with dispersion agree on the sign, and span 0.73 eV, or 27% of r²SCAN+rVV10's value. RPBE, without dispersion, has the same sign as r²SCAN+rVV10."}, {"quantity": "energy of the whole removal from this site", "definition": "[the starting surface] + CH₄ → [the surface without its Zr atom and 4 F] + ZrF₃(CH₃) + HF", "eV": {"r²SCAN+rVV10": 5.13, "HSE06-D3(BJ)": 4.68, "rev-vdW-DF2": 4.35, "RPBE": 2.84, "ωB97M-V": 5.07}, "agreement": "The 4 methods with dispersion agree on the sign, and span 0.78 eV, or 15% of r²SCAN+rVV10's value. RPBE, without dispersion, has the same sign as r²SCAN+rVV10."}, {"quantity": "energy of the whole removal from the bulk crystal", "definition": "[one Zr atom's share of the bulk crystal] + CH₄ → ZrF₃(CH₃) + HF", "eV": {"r²SCAN+rVV10": 4.98, "HSE06-D3(BJ)": 4.55, "rev-vdW-DF2": 4.22, "RPBE": 2.7, "ωB97M-V": 4.95}, "agreement": "The 4 methods with dispersion agree on the sign, and span 0.76 eV, or 15% of r²SCAN+rVV10's value. RPBE, without dispersion, has the same sign as r²SCAN+rVV10."}, {"quantity": "energy to take up the last ligand from another reagent", "definition": "[the starting surface] + Al(CH₃)₃ → [the surface with 1 CH₃ on its Zr atom and 1 F fewer] + AlF(CH₃)₂", "eV": {"r²SCAN+rVV10": 0.33, "HSE06-D3(BJ)": 0.34, "rev-vdW-DF2": 0.36, "RPBE": 0.48, "ωB97M-V": 0.33}, "agreement": "The 4 methods with dispersion agree on the sign, and span 0.03 eV, or 9% of r²SCAN+rVV10's value. RPBE, without dispersion, has the same sign as r²SCAN+rVV10."}, {"quantity": "energy of the whole removal from this site by that reagent", "definition": "[the starting surface] + Al(CH₃)₃ → [the surface without its Zr atom and 4 F] + ZrF₃(CH₃) + AlF(CH₃)₂", "eV": {"r²SCAN+rVV10": 2.96, "HSE06-D3(BJ)": 2.64, "rev-vdW-DF2": 2.25, "RPBE": 0.78, "ωB97M-V": 2.96}, "agreement": "The 4 methods with dispersion agree on the sign, and span 0.71 eV, or 24% of r²SCAN+rVV10's value. RPBE, without dispersion, has the same sign as r²SCAN+rVV10."}], "notes": ["In the search for the surface with 1 CH₃ on its Zr atom and 1 F fewer, the learned potential met a form 0.17 eV below its own lowest, in which a ligand broke up or bonded to another atom than a metal's, and which DFT didn't calculate. That potential is unreliable where electrons pass to such a metal: it put a hydride on ZrF₄ 2.2 eV lower with its H moved to an F, which in r²SCAN+rVV10 is 2.7 eV higher."], "states": {"about": "All of these are r²SCAN+rVV10's, unless a key names another method. An atom's number is its place in the cell, and a bonded neighbour is any atom within about 1.3 times the sum of the covalent radii. A slab's gap and edges are those of the whole thin slab at its k-points, surface states and underside included, so they aren't the material's own. Where a molecule has no bound empty level, its LUMO is a state of its box. The dipole is the whole cell's, and is positive where its positive end is on top. Numbers differ from state to state. Positions are those of the reacting atom, its ligands and their bonded neighbours, or of the atoms around a vacancy, with the vacuum along +z.", "each": [{"state": "the starting surface", "formula": "Zr₂₇F₁₀₈", "bonded_neighbours_Å": {"Zr17": "F112 1.88, F49 1.99, F70 2.06, F61 2.09, F73 2.10, F77 2.11"}, "bonds_that_tie_it_to_the_surface_Å": {"Zr17": [1.99, 2.06, 2.09, 2.1, 2.11]}, "bader_charges_e": {"Zr17": 2.89}, "gap_eV": {"r²SCAN+rVV10": 5.53, "HSE06-D3(BJ)": 7.02}, "band_edges_from_the_vacuum_eV": {"r²SCAN+rVV10": {"highest_filled": -10.1, "lowest_empty": -4.57}, "HSE06-D3(BJ)": {"highest_filled": -11.23, "lowest_empty": -4.21}}, "dipole_e_Å": 0.5, "positions_Å": "Zr17 1.14 2.70 14.74; F49 -0.49 1.56 14.67; F61 -0.09 4.36 14.44; F70 2.49 1.14 14.52; F73 2.74 4.02 14.41; F77 0.91 2.79 12.64; F112 1.22 2.90 16.60"}, {"state": "the surface with 1 CH₃ on its Zr atom and 1 F fewer", "formula": "Zr₂₇CH₃F₁₀₇", "other_starts_relaxed_by_dft_lie_higher_by_eV": [0.42, 0.42, 0.56], "bonded_neighbours_Å": {"Zr17": "F49 1.98, F70 2.06, F73 2.10, F61 2.14, F77 2.16, C135 2.18"}, "bonds_that_tie_it_to_the_surface_Å": {"Zr17": [1.98, 2.06, 2.1, 2.14, 2.16]}, "ligands'_bonds_to_metal_atoms_Å": ["CH₃: C135–Zr17 2.18"], "rise_from_its_starting_place_Å": -0.04, "bader_charges_e": {"Zr17": 2.73, "C135": -0.53, "sum over the ligands": -0.46}, "gap_eV": {"r²SCAN+rVV10": 3.2, "HSE06-D3(BJ)": 4.27}, "band_edges_from_the_vacuum_eV": {"r²SCAN+rVV10": {"highest_filled": -7.51, "lowest_empty": -4.31}, "HSE06-D3(BJ)": {"highest_filled": -8.21, "lowest_empty": -3.94}}, "dipole_e_Å": 0.74, "positions_Å": "Zr17 1.19 2.67 14.69; F49 -0.44 1.54 14.64; F61 -0.09 4.35 14.37; F70 2.54 1.12 14.60; F73 2.79 3.98 14.39; F77 0.91 2.90 12.56; C135 1.05 3.22 16.80; H136 1.63 2.46 17.35; H137 1.48 4.20 17.02; H138 0.02 3.19 17.16"}, {"state": "CH₄", "formula": "CH₄", "bonded_neighbours_Å": {"H1": "C2 1.09"}, "bader_charges_e": {"H1": -0.01, "C2": 0.02}}, {"state": "HF", "formula": "HF", "bonded_neighbours_Å": {"H1": "F2 0.92"}, "bader_charges_e": {"H1": 0.72, "F2": -0.72}}, {"state": "the surface without its Zr atom and 4 F", "formula": "Zr₂₆F₁₀₄", "other_starts_relaxed_by_dft_lie_higher_by_eV": [0.15, 0.15, 0.18, 0.33], "bonded_neighbours_Å": {"F58": "Zr11 1.89", "F73": "Zr9 2.07, Zr12 2.27", "F67": "Zr14 1.88", "F107": "Zr10 1.88", "Zr11": "F58 1.89, F71 2.02, F105 2.02, F70 2.05, F44 2.08, F59 2.09", "Zr10": "F107 1.88, F55 2.07, F75 2.08, F56 2.09, F57 2.11, F52 2.13, F110 2.28", "Zr5": "F113 1.87, F95 1.99, F102 2.05, F40 2.07, F38 2.07, F94 2.14", "Zr12": "8 F at 2.07 to 2.27"}, "gap_eV": {"r²SCAN+rVV10": 5.57, "HSE06-D3(BJ)": 7.06}, "dipole_e_Å": 0.59, "positions_Å": "Zr5 -2.68 0.66 13.76; Zr10 4.08 5.87 13.94; Zr11 -1.80 5.21 13.11; Zr12 3.36 3.15 10.77; F58 -1.34 3.99 14.48; F67 3.82 1.12 14.95; F73 1.38 3.25 11.87; F107 3.25 5.22 15.50"}, {"state": "ZrF₃(CH₃)", "formula": "ZrCH₃F₃", "bonded_neighbours_Å": {"Zr1": "F4 1.90, F3 1.90, F2 1.90, C5 2.21"}, "bader_charges_e": {"Zr1": 2.6, "F2": -0.7, "F3": -0.7, "F4": -0.7, "C5": -0.53}, "homo_lumo_gap_eV": {"r²SCAN+rVV10": 5.3, "HSE06-D3(BJ)": 6.34}, "positions_Å": "Zr1 8.90 8.37 7.95; F2 8.98 9.43 9.53; F3 9.47 6.58 8.26; F4 9.82 9.17 6.50; C5 6.78 8.26 7.36; H6 6.17 7.81 8.16; H7 6.38 9.25 7.15; H8 6.65 7.65 6.46"}, {"state": "ZrF₄", "formula": "ZrF₄", "bonded_neighbours_Å": {"Zr1": "F5 1.90, F3 1.90, F2 1.90, F4 1.90"}, "bader_charges_e": {"Zr1": 2.75, "F5": -0.69}}, {"state": "Al(CH₃)₃", "formula": "AlC₃H₉", "bonded_neighbours_Å": {"Al1": "C2 1.95, C10 1.95, C6 1.95"}, "bader_charges_e": {"Al1": 2.35, "C10": -0.75}}, {"state": "AlF(CH₃)₂", "formula": "AlC₂H₆F", "bonded_neighbours_Å": {"Al1": "F2 1.66, C3 1.94, C7 1.94"}, "bader_charges_e": {"Al1": 2.41, "F2": -0.89, "C7": -0.77}}]}, "run_times": ["r²SCAN+rVV10 relaxation in our DFT code, with the learned potential PET-MAD choosing the steps, 15 runs (130 to 138 atoms): 48 to 278 s each on 16 vCPUs (AMD EPYC, Intel Xeon).", "r²SCAN+rVV10 single point in our DFT code, with a search for lower electronic states, 15 runs (130 to 138 atoms): 89 to 542 s each on 16 vCPUs (AMD EPYC, Intel Xeon).", "search for low forms with the learned potential PET-MAD and D3(BJ), 5 runs (130 to 138 atoms): 1,819 to 2,965 s each on 16 vCPUs (AMD EPYC, Intel Xeon).", "search for low forms with the learned potential PET-MAD and D3(BJ) (135 atoms): 2,997 s on 32 vCPUs (AMD EPYC).", "rev-vdW-DF2 single point in our DFT code, with a search for lower electronic states, 4 runs (130 to 138 atoms): 48 to 102 s each on 16 vCPUs (AMD EPYC, Intel Xeon).", "RPBE single point in our DFT code, with a search for lower electronic states, 4 runs (130 to 138 atoms): 39 to 59 s each on 16 vCPUs (AMD EPYC).", "HSE06-D3(BJ) single point in our DFT code, with a search for lower electronic states, 3 runs (130 to 135 atoms): 20 to 23 s each on one H200.", "ωB97M-V single point in our DFT code, with a search for lower electronic states (135 atoms): 58 s on one H100.", "HSE06-D3(BJ) single point in our DFT code, with a search for lower electronic states (138 atoms): 593 s on 16 vCPUs (AMD EPYC).", "a run of our DFT code that needed more memory (138 atoms): 960 s on 16 vCPUs (AMD EPYC).", "ωB97M-V single point in our DFT code, with a search for lower electronic states (138 atoms): 2,432 s on 32 vCPUs (AMD EPYC 9755).", "search for a molecule's low forms with the learned potential OrbMol-v2, 6 runs (2 to 13 atoms): 12 to 18 s each on 8 vCPUs (AMD EPYC, Intel Xeon).", "r²SCAN+rVV10 relaxation of a molecule in our DFT code, with the learned potential OrbMol-v2 choosing the steps, 6 runs (2 to 13 atoms): 12 to 30 s each on 16 vCPUs (AMD EPYC).", "r²SCAN+rVV10 single point of a molecule in our DFT code, with a search for lower electronic states, 6 runs (2 to 13 atoms): 32 to 79 s each on 8 vCPUs (AMD EPYC).", "rev-vdW-DF2 single point of a molecule in our DFT code, with a search for lower electronic states, 6 runs (2 to 13 atoms): 18 to 47 s each on 8 vCPUs (AMD EPYC).", "RPBE single point of a molecule in our DFT code, with a search for lower electronic states, 6 runs (2 to 13 atoms): 9 to 28 s each on 8 vCPUs (AMD EPYC).", "HSE06-D3(BJ) single point of a molecule in our DFT code, with a search for lower electronic states, 4 runs (2 to 13 atoms): 19 to 41 s each on 8 vCPUs (AMD EPYC).", "ωB97M-V single point of a molecule in our DFT code, with a search for lower electronic states, 2 runs (2 to 5 atoms): 66 to 72 s each on 8 vCPUs (AMD EPYC).", "ωB97M-V single point in our DFT code, with a search for lower electronic states, 2 runs (130 atoms): 57 to 63 s each on one H200.", "HSE06-D3(BJ) single point of a molecule in our DFT code, with a search for lower electronic states, 2 runs (5 to 8 atoms): 11 to 12 s each on one H200.", "ωB97M-V single point of a molecule in our DFT code, with a search for lower electronic states (8 atoms): 16 s on one H100.", "ωB97M-V single point of a molecule in our DFT code, with a search for lower electronic states, 3 runs (5 to 13 atoms): 14 to 19 s each on one H200.", "a run of our DFT code that needed more memory, 2 runs (10 to 13 atoms): 31 to 49 s each on 8 vCPUs (AMD EPYC).", "r²SCAN+rVV10 single point of the bulk crystal in our DFT code, with a search for lower electronic states (30 atoms): 18 s on 16 vCPUs (AMD EPYC).", "rev-vdW-DF2 single point of the bulk crystal in our DFT code, with a search for lower electronic states (30 atoms): 11 s on 16 vCPUs (AMD EPYC).", "RPBE single point of the bulk crystal in our DFT code, with a search for lower electronic states (30 atoms): 10 s on 16 vCPUs (AMD EPYC).", "HSE06-D3(BJ) single point of the bulk crystal in our DFT code, with a search for lower electronic states (30 atoms): 23 s on one H200.", "ωB97M-V single point of the bulk crystal in our DFT code, with a search for lower electronic states (30 atoms): 36 s on one H200."]}